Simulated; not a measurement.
{"material": "amorphous SiO₂/largely crystalline HfO₂ with an oxide layer of 75% Pr and 25% Sc", "family": "dipole layers between amorphous silica and largely crystalline hafnia", "design": {"dopant": "Pr", "codopant": "Sc", "share": 25}, "added_cations_1e14_per_cm2": {"Pr": 5.44, "Sc": 1.81}, "method": "Learned potentials made this structure. NEP89 quenched the two films, and PET-MAD relaxed them, and then, with every mass set to 25 u, melted the middle of the stack at 5000 K, held it at 3200 K for 4.5 ps, cooled it to 1400 K in 9 ps and then to 100 K, and relaxed it. r²SCAN in our DFT code at 500 eV (PAW, Γ point, dipole correction) then relaxed it for up to 12 steps, towards 0.12 eV/Å. Atoms tagged 0 stayed where the potentials put them, and those tagged 2 moved as one body. The undoped stacks' and crystalline oxides' values were calculated beforehand in our DFT code, with the same PAW files. A threshold shift is the vacuum step of a blank, which is the same stack with a layer of HfO₂, less this stack's. The learned potential is poor for open 4f shells, so it melted La in place of Pr, and only the DFT relaxation tells the two apart. There Pr is trivalent, with its 4f electrons held in the core, so their levels are left out of the gap.", "check_against_measurements": "This method missed its check: for six elements, differences between mean shifts were 0.32 V off, where 0.25 was allowed and predicting no change gives 0.44. That supports a large change's direction, and not its size. The other quantities are unchecked. No measured shift was compared for Pr. Measured with Sc alone, in other stacks: −0.05 V for a whole film of its oxide, with fixed charge taken out (Adachi et al., ECS Transactions 11(4), 157, 2007).", "limits": "There is no silicon channel, gate metal or fixed charge, and the layer was put at the interface by hand. The potentials have no explicit long-range electrostatics. PET-MAD's energies favour large dipoles more than r²SCAN's do, so it probably exaggerates differences between layers. The slab's free faces can set its gap. The melt's height is fixed by an assumed volume for each oxide, which the added thickness mostly repeats.", "note": "This is one small glass. Its step scatters from glass to glass by 0.6 to 1.2 V, depending on the layer, so only the mean of many is a prediction. A state's shares are as our DFT code divides it among the atoms, and another division would give other shares.", "caution": "Some of these results are doubtful; see the notes after them.", "zero_of_the_shifts": "The blank only adds HfO₂ to HfO₂, which should shift nothing, yet its vacuum step lies 0.26 ± 0.05 V from that of the stack with no layer, for an unknown cause. So the zero of these shifts is unsure by about that much, and those from the blank were mostly more negative than the measured ones.", "threshold_shift_of_all_cells_V": {"mean": -0.651, "standard_error": 0.072, "cells": 128, "mean_from_the_stack_with_no_layer": -0.387}, "r2SCAN": {"vacuum_step_hafnia_less_silica_eV": 0.186, "slab_gap_eV": 3.503, "highest_filled_state_shares": {"O": 0.95, "Si": 0.0, "Hf": 0.05, "Pr": 0.0, "Sc": 0.0}, "lowest_empty_state_shares": {"O": 0.65, "Si": 0.13, "Hf": 0.02, "Pr": 0.15, "Sc": 0.05}, "threshold_shift_V": -1.679, "largest_force_left_eV_per_angstrom": 3.037, "dopants": {"Pr": {"effective_coordination_number": 5.34, "oxygen_bond_angstrom": 2.402, "share_of_its_oxygens_on_Si": 0.38, "share_of_its_oxygens_on_Hf": 0.67}, "Sc": {"effective_coordination_number": 5.1, "oxygen_bond_angstrom": 2.107, "share_of_its_oxygens_on_Si": 0.22, "share_of_its_oxygens_on_Hf": 0.67}}, "Si_O_Si_bridges": 43, "oxygens_on_one_Si": 10, "O_O_bonds": 0}, "HSE06_on_that_structure": {"vacuum_step_hafnia_less_silica_eV": 0.2, "slab_gap_eV": 4.423}, "structure_from_the_learned_potentials": {"cell_angstrom": [10.5, 10.5, 29.0], "elements": "O Si Si O O Si Si O O Si O O Si O O O O O Si O O O O O O O O O Si O O Si O O O Si Si O O O Si O O O Si O O Si O O Si Si Si O Si O O O O Si O O Si Si Si O Si Si O O O O Hf Hf O Hf Hf O O O Hf Hf O O O O O O O O O O Hf O O O Hf Hf Hf O O O O O O Hf O Hf O O O O O O O O O Hf Hf Hf O O O Hf O O O Hf O O Hf Hf Hf O O Hf O O Hf O O Hf O Hf Pr Pr O O Pr O Pr O O O Sc Sc O O O O Pr O Pr O", "tags": "10001011111010010011000010101010111011110000100001011100011010100010011012111211221212221212222112122111222112121122222121111112121121222211112211111111111111111111", "positions_angstrom": [[10.176, 0.0, 10.03], [2.773, 7.508, 6.042], [5.548, 6.995, 6.846], [3.584, 1.217, 7.787], [2.864, 1.317, 10.332], [3.217, 6.475, 8.552], [10.473, 5.003, 10.532], [3.347, 4.974, 12.552], [4.672, 10.021, 9.441], [4.984, 9.383, 10.897], [8.314, 2.51, 9.164], [2.497, 7.604, 7.641], [2.091, 2.649, 16.227], [8.548, 8.969, 5.884], [0.393, 4.509, 6.62], [0.001, 1.096, 12.508], [6.854, 7.806, 7.358], [10.115, 5.268, 8.983], [4.05, 1.03, 9.307], [0.908, 8.304, 9.828], [9.142, 8.653, 8.454], [6.147, 5.694, 6.084], [2.276, 0.732, 5.654], [8.913, 0.657, 7.421], [1.453, 4.369, 10.813], [10.33, 0.14, 5.276], [7.55, 2.135, 11.658], [8.212, 4.478, 7.328], [9.889, 10.386, 11.659], [4.796, 1.503, 5.504], [9.304, 4.031, 11.117], [2.027, 4.667, 6.574], [2.94, 6.482, 10.169], [8.307, 10.238, 12.092], [5.295, 2.053, 9.708], [0.05, 9.358, 8.874], [5.407, 3.653, 9.512], [0.957, 1.855, 15.329], [5.832, 8.064, 11.06], [1.934, 7.57, 12.48], [6.69, 4.342, 6.785], [7.545, 0.778, 5.16], [4.416, 7.71, 5.889], [2.776, 3.269, 6.164], [7.18, 0.582, 11.302], [5.593, 3.934, 7.927], [2.401, 5.958, 5.606], [9.656, 5.201, 7.436], [9.346, 6.672, 6.825], [5.735, 0.093, 11.815], [8.824, 0.057, 5.889], [2.966, 5.045, 11.001], [0.739, 7.797, 11.373], [10.397, 8.931, 12.146], [1.202, 10.078, 5.982], [2.55, 5.073, 8.062], [4.798, 6.534, 8.206], [10.417, 6.393, 11.367], [4.073, 4.23, 10.157], [6.364, 1.635, 5.917], [6.713, 4.226, 10.33], [6.475, 1.238, 7.5], [7.999, 3.262, 10.566], [3.366, 1.736, 6.271], [7.773, 1.135, 8.483], [0.888, 9.844, 7.572], [3.066, 8.646, 12.994], [8.456, 7.984, 7.15], [6.737, 3.186, 5.672], [2.523, 9.948, 13.815], [7.388, 0.202, 9.737], [1.851, 8.677, 5.388], [4.963, 0.553, 19.09], [4.536, 2.178, 23.414], [7.392, 6.828, 16.843], [8.038, 8.644, 19.783], [0.66, 6.367, 19.428], [2.785, 1.03, 23.838], [5.845, 0.836, 17.303], [2.342, 7.151, 15.747], [2.783, 10.096, 22.31], [6.288, 10.094, 22.309], [8.165, 9.436, 17.933], [4.535, 3.431, 21.832], [5.414, 5.757, 14.938], [6.288, 8.722, 23.779], [9.786, 8.721, 23.79], [8.046, 8.683, 21.827], [2.707, 4.466, 20.13], [2.783, 6.283, 23.839], [10.133, 7.889, 15.661], [4.536, 0.707, 22.023], [9.783, 4.841, 22.315], [8.035, 5.959, 22.019], [6.286, 1.03, 23.837], [3.605, 9.633, 19.443], [6.388, 5.913, 18.408], [4.535, 7.429, 23.411], [9.643, 0.444, 18.311], [1.027, 8.683, 21.827], [8.038, 3.433, 21.83], [7.836, 4.452, 17.991], [6.021, 4.946, 20.206], [9.488, 7.32, 19.626], [1.034, 0.71, 22.022], [2.782, 4.842, 22.317], [4.534, 5.956, 22.024], [1.501, 2.822, 19.812], [6.003, 2.259, 19.449], [6.287, 3.471, 23.785], [8.654, 2.056, 17.318], [8.037, 0.71, 22.019], [0.325, 5.695, 17.593], [6.91, 8.982, 14.783], [1.034, 3.432, 21.835], [2.781, 8.722, 23.779], [6.285, 6.281, 23.838], [8.037, 2.177, 23.412], [6.285, 4.843, 22.314], [6.707, 2.696, 17.467], [4.536, 8.682, 21.827], [9.456, 10.11, 20.143], [3.321, 1.919, 19.61], [4.226, 7.36, 15.915], [10.187, 2.184, 19.276], [1.42, 3.144, 17.683], [10.391, 4.582, 19.894], [8.037, 7.429, 23.41], [4.63, 6.928, 17.909], [9.781, 3.469, 23.788], [8.348, 8.607, 16.092], [4.228, 7.864, 19.8], [1.032, 7.43, 23.411], [5.226, 4.215, 17.822], [9.782, 6.277, 23.839], [9.786, 10.091, 22.312], [9.785, 1.026, 23.84], [1.033, 5.958, 22.023], [4.575, 3.658, 19.695], [2.467, 7.109, 19.807], [6.369, 7.449, 19.708], [9.788, 3.858, 17.926], [2.785, 3.472, 23.79], [1.034, 2.176, 23.417], [2.37, 1.499, 12.458], [4.932, 0.485, 15.154], [3.995, 9.265, 16.262], [3.52, 9.351, 11.605], [6.606, 7.375, 13.145], [4.291, 7.958, 13.779], [9.228, 1.888, 14.826], [3.322, 1.636, 16.414], [4.14, 2.307, 13.693], [6.766, 3.109, 15.505], [7.48, 5.133, 15.551], [4.11, 4.199, 14.247], [2.472, 4.035, 15.394], [9.505, 4.108, 15.837], [8.247, 6.112, 14.115], [9.416, 10.417, 15.89], [0.486, 5.864, 15.194], [0.915, 10.383, 17.948], [1.398, 9.588, 15.974], [6.301, 10.038, 20.162]]}, "structure_after_r2SCAN": {"cell_angstrom": [10.5, 10.5, 29.0], "elements": "O Si Si O O Si Si O O Si O O Si O O O O O Si O O O O O O O O O Si O O Si O O O Si Si O O O Si O O O Si O O Si O O Si Si Si O Si O O O O Si O O Si Si Si O Si Si O O O O Hf Hf O Hf Hf O O O Hf Hf O O O O O O O O O O Hf O O O Hf Hf Hf O O O O O O Hf O Hf O O O O O O O O O Hf Hf Hf O O O Hf O O O Hf O O Hf Hf Hf O O Hf O O Hf O O Hf O Hf Pr Pr O O Pr O Pr O O O Sc Sc O O O O Pr O Pr O", "tags": "10001011111010010011000010101010111011110000100001011100011010100010011012111211221212221212222112122111222112121122222121111112121121222211112211111111111111111111", "positions_angstrom": [[10.181, 0.025, 9.959], [2.773, 7.508, 6.042], [5.548, 6.995, 6.846], [3.584, 1.217, 7.787], [2.892, 1.203, 10.336], [3.217, 6.475, 8.552], [10.451, 5.002, 10.531], [3.377, 4.705, 12.528], [4.792, 10.033, 9.235], [5.14, 9.273, 10.606], [8.293, 2.518, 9.166], [2.497, 7.604, 7.641], [2.121, 2.38, 15.807], [8.548, 8.969, 5.884], [0.393, 4.509, 6.62], [0.061, 1.202, 12.289], [6.854, 7.806, 7.358], [10.115, 5.268, 8.983], [4.063, 0.989, 9.301], [0.898, 8.28, 9.788], [9.142, 8.653, 8.454], [6.147, 5.694, 6.084], [2.276, 0.732, 5.654], [8.913, 0.657, 7.421], [1.413, 4.321, 10.846], [10.33, 0.14, 5.276], [7.527, 2.118, 11.646], [8.212, 4.478, 7.328], [9.953, 10.425, 11.578], [4.796, 1.503, 5.504], [9.241, 4.072, 11.132], [2.027, 4.667, 6.574], [2.95, 6.398, 10.17], [8.382, 10.314, 12.08], [5.319, 2.016, 9.704], [0.05, 9.358, 8.874], [5.378, 3.612, 9.498], [1.122, 1.697, 14.672], [6.15, 8.074, 10.689], [1.989, 7.59, 12.356], [6.69, 4.342, 6.785], [7.545, 0.778, 5.16], [4.416, 7.71, 5.889], [2.776, 3.269, 6.164], [7.21, 0.551, 11.265], [5.593, 3.934, 7.927], [2.401, 5.958, 5.606], [9.656, 5.201, 7.436], [9.346, 6.672, 6.825], [5.767, -0.029, 11.688], [8.824, 0.057, 5.889], [2.971, 4.97, 11.006], [0.735, 7.801, 11.333], [10.42, 8.963, 12.094], [1.202, 10.078, 5.982], [2.55, 5.073, 8.062], [4.798, 6.534, 8.206], [10.414, 6.394, 11.36], [4.001, 4.131, 10.084], [6.364, 1.635, 5.917], [6.661, 4.217, 10.346], [6.475, 1.238, 7.5], [7.959, 3.262, 10.562], [3.366, 1.736, 6.271], [7.773, 1.135, 8.483], [0.888, 9.844, 7.572], [3.152, 8.693, 12.635], [8.456, 7.984, 7.15], [6.737, 3.186, 5.672], [2.684, 10.055, 13.386], [7.437, 0.174, 9.715], [1.851, 8.677, 5.388], [4.532, 0.065, 17.726], [4.179, 1.799, 22.581], [7.268, 6.833, 16.478], [7.692, 8.379, 18.893], [0.4, 6.2, 18.993], [2.428, 0.65, 23.005], [5.986, 0.707, 16.136], [2.532, 7.267, 15.194], [2.426, 9.716, 21.478], [5.931, 9.715, 21.476], [7.916, 9.373, 17.16], [4.178, 3.052, 20.999], [5.585, 5.872, 14.439], [5.931, 8.342, 22.946], [9.429, 8.341, 22.957], [7.69, 8.304, 20.995], [2.339, 3.862, 19.32], [2.426, 5.903, 23.006], [10.426, 7.87, 15.596], [4.179, 0.327, 21.19], [9.426, 4.461, 21.482], [7.678, 5.58, 21.186], [5.93, 0.65, 23.004], [3.166, 9.254, 18.49], [6.146, 5.586, 17.815], [4.178, 7.049, 22.578], [9.364, 0.342, 17.632], [0.67, 8.303, 20.995], [7.681, 3.054, 20.998], [7.667, 4.331, 17.145], [5.731, 4.412, 19.403], [9.282, 7.241, 18.757], [0.678, 0.33, 21.189], [2.425, 4.462, 21.484], [4.177, 5.577, 21.192], [1.282, 2.087, 19.077], [5.621, 1.759, 18.388], [5.93, 3.091, 22.952], [8.508, 1.974, 16.602], [7.68, 0.33, 21.186], [0.342, 5.404, 17.15], [6.999, 8.99, 14.208], [0.677, 3.052, 21.002], [2.424, 8.342, 22.946], [5.928, 5.902, 23.005], [7.68, 1.797, 22.58], [5.928, 4.463, 21.481], [6.518, 2.505, 16.675], [4.179, 8.302, 20.995], [9.088, 9.852, 19.39], [3.144, 1.366, 18.811], [4.395, 7.372, 15.472], [9.8, 2.045, 18.701], [1.182, 2.813, 17.1], [9.762, 4.558, 19.294], [7.68, 7.049, 22.577], [4.424, 6.548, 17.3], [9.424, 3.089, 22.956], [8.462, 8.367, 15.47], [4.014, 7.62, 19.062], [0.675, 7.05, 22.579], [4.959, 3.918, 16.997], [9.425, 5.898, 23.007], [9.429, 9.711, 21.48], [9.428, 0.646, 23.007], [0.676, 5.578, 21.191], [4.246, 3.165, 18.859], [2.336, 6.683, 19.272], [6.134, 7.011, 19.17], [9.635, 3.713, 17.441], [2.428, 3.092, 22.957], [0.677, 1.796, 22.584], [2.376, 1.925, 12.384], [5.032, 0.007, 14.226], [4.286, 9.247, 16.235], [3.665, 9.006, 11.167], [6.716, 7.297, 12.781], [4.492, 8.248, 13.473], [9.285, 1.798, 14.288], [3.209, 1.185, 16.109], [4.378, 2.158, 13.425], [6.588, 3.365, 14.763], [7.678, 5.159, 15.2], [4.593, 3.917, 14.298], [2.699, 3.764, 15.114], [9.519, 4.046, 15.187], [8.512, 6.533, 14.04], [9.556, 10.31, 15.403], [0.69, 5.864, 14.928], [0.788, 10.63, 17.651], [1.497, 9.664, 15.712], [5.752, 9.574, 19.11]]}, "notes_on_the_results": {"known_limit": "Where our DFT code holds a lanthanide's 4f shell in the core, it uses pslibrary's PAW files with an added f projector. That projector was set by agreement with VASP, so a repeat in VASP isn't wholly independent. "}, "run_times": ["melt and quench of 2 cells with the learned potential PET-MAD, 64 runs (164 atoms): 2,229 to 6,141 s each on 4 vCPUs (AMD EPYC, Intel Xeon).", "r²SCAN relaxation in our DFT code, 128 runs (164 atoms): 141 to 1,591 s each on 16 vCPUs (AMD EPYC, Intel Xeon).", "HSE06 single point in our DFT code, 4 runs (164 atoms): 401 to 1,098 s each on 16 vCPUs (AMD EPYC, Intel Xeon)."]}